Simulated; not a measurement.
{"material": "amorphous SiO₂/largely crystalline HfO₂ with an oxide layer of 50% Sn and 50% Zr", "family": "dipole layers between amorphous silica and largely crystalline hafnia", "design": {"dopant": "Zr", "codopant": "Sn", "share": 50}, "added_cations_1e14_per_cm2": {"Sn": 3.63, "Zr": 3.63}, "method": "Learned potentials made this structure. NEP89 quenched the two films, and PET-MAD relaxed them, and then, with every mass set to 25 u, melted the middle of the stack at 5000 K, held it at 3200 K for 4.5 ps, cooled it to 1400 K in 9 ps and then to 100 K, and relaxed it. r²SCAN at 500 eV (PAW, Γ point, dipole correction) then relaxed it for up to 12 steps, towards 0.12 eV/Å. Atoms tagged 0 stayed where the potentials put them, and those tagged 2 moved as one body. The undoped stacks' and crystalline oxides' values were calculated beforehand in the DFT code, with the same PAW files. A threshold shift is the vacuum step of a blank, which is the same stack with a layer of HfO₂, less this stack's.", "check_against_measurements": "This method missed its check: for six elements, differences between mean shifts were 0.32 V off, where 0.25 was allowed and predicting no change gives 0.44. That supports a large change's direction, and not its size. The other quantities are unchecked. No measured shift was compared for Sn. No measured shift was compared for Zr.", "limits": "There is no silicon channel, gate metal or fixed charge, and the layer was put at the interface by hand. The potentials have no explicit long-range electrostatics. PET-MAD's energies favour large dipoles more than r²SCAN's do, so it probably exaggerates differences between layers. The slab's free faces can set its gap. The melt's height is fixed by an assumed volume for each oxide, which the added thickness mostly repeats.", "note": "This is one small glass. Its step scatters from glass to glass by 0.6 to 1.2 V, depending on the layer, so only the mean of many is a prediction. A state's shares are as the DFT code divides it among the atoms, and another division would give other shares.", "zero_of_the_shifts": "The blank only adds HfO₂ to HfO₂, which should shift nothing, yet its vacuum step lies 0.26 ± 0.05 V from that of the stack with no layer, for an unknown cause. So the zero of these shifts is unsure by about that much, and those from the blank were mostly more negative than the measured ones. This layer's mean shift is negative from the blank and positive from the stack with no layer, so the calculation doesn't show which way it moves a threshold.", "threshold_shift_of_all_cells_V": {"mean": -0.092, "standard_error": 0.066, "cells": 121, "mean_from_the_stack_with_no_layer": 0.193}, "r2SCAN": {"vacuum_step_hafnia_less_silica_eV": -2.273, "slab_gap_eV": 3.925, "highest_filled_state_shares": {"O": 0.96, "Si": 0.01, "Hf": 0.0, "Zr": 0.01, "Sn": 0.02}, "lowest_empty_state_shares": {"O": 0.56, "Si": 0.03, "Hf": 0.12, "Zr": 0.03, "Sn": 0.26}, "threshold_shift_V": 0.689, "largest_force_left_eV_per_angstrom": 0.097, "dopants": {"Sn": {"effective_coordination_number": 4.4, "oxygen_bond_angstrom": 1.973, "share_of_its_oxygens_on_Si": 0.53, "share_of_its_oxygens_on_Hf": 0.2}, "Zr": {"effective_coordination_number": 5.18, "oxygen_bond_angstrom": 2.079, "share_of_its_oxygens_on_Si": 0.33, "share_of_its_oxygens_on_Hf": 0.5}}, "Si_O_Si_bridges": 40, "oxygens_on_one_Si": 16, "O_O_bonds": 0}, "structure_from_the_learned_potentials": {"cell_angstrom": [10.5, 10.5, 29.0], "elements": "O O Si O O O O Si O O O Si O O O Si O Si Si O O O O O O O Si O Si Si O O O Si O O Si O Si O Si O O O O Si O O Si O Si O O O O Si O O Si O O Si Si O O Si Si O Si Si O O O Hf O Hf O Hf Hf Hf Hf Hf O O O O O Hf O O O O O O O Hf O Hf O Hf O Hf O O Hf O Hf O Hf O O O Hf O O O O Hf O O O O O Hf O Hf Hf O O O Hf O Hf O O O O Hf O Hf O O O O Zr O O Sn O O O Zr O O Sn O O Zr O O O Zr O Sn O O O Sn", "tags": "011101100111100111110100110110010101000001100110000011000111101100001101111222121222221211121211222122211122121111222122121211211211111122222121111111111111111111111111", "positions_angstrom": [[8.967, 6.445, 8.05], [1.656, 9.064, 11.759], [2.449, 5.268, 13.133], [5.017, 6.791, 9.567], [9.405, 0.626, 7.936], [5.428, 5.676, 14.651], [9.573, 4.875, 10.271], [9.169, 3.607, 6.181], [5.308, 5.463, 5.222], [7.062, 7.856, 14.393], [6.593, 4.382, 12.505], [5.326, 4.492, 13.544], [5.826, 0.393, 15.229], [7.286, 8.563, 7.813], [1.901, 3.538, 7.463], [2.015, 10.128, 10.656], [8.489, 0.292, 10.42], [2.03, 4.342, 8.847], [9.694, 10.417, 9.396], [2.67, 9.379, 9.381], [4.008, 9.13, 7.302], [3.609, 4.722, 9.033], [6.119, 5.39, 7.655], [0.86, 5.498, 8.723], [5.359, 9.248, 10.318], [7.99, 1.475, 12.778], [3.455, 10.267, 8.298], [10.064, 3.216, 12.097], [6.262, 8.406, 13.089], [6.698, 5.622, 6.103], [3.082, 10.198, 5.141], [1.434, 3.487, 10.109], [2.336, 0.606, 7.474], [8.76, 0.972, 16.879], [7.866, 4.524, 5.756], [1.932, 4.324, 14.336], [9.377, 0.523, 6.309], [7.292, 7.122, 5.747], [1.704, 3.716, 5.86], [3.676, 7.601, 5.007], [1.979, 0.696, 5.879], [0.626, 0.317, 10.091], [8.825, 4.127, 14.519], [3.804, 6.419, 7.187], [4.608, 0.813, 8.821], [1.879, 3.413, 15.643], [7.22, 9.539, 12.416], [8.884, 2.026, 5.857], [8.414, 7.812, 8.724], [9.402, 3.874, 7.766], [4.685, 5.792, 8.378], [0.396, 0.261, 5.732], [3.928, 4.738, 12.706], [2.525, 6.782, 13.69], [2.661, 4.949, 5.297], [9.754, 5.168, 8.671], [0.123, 4.007, 5.499], [1.304, 5.246, 11.963], [7.46, 0.456, 11.676], [5.962, 7.267, 11.977], [7.531, 7.527, 10.04], [7.172, 8.71, 6.18], [0.353, 4.206, 11.122], [6.042, 1.084, 11.119], [8.358, 9.813, 5.811], [4.127, 9.036, 5.686], [3.829, 6.07, 5.604], [2.122, 2.226, 5.303], [5.969, 7.738, 10.436], [4.839, 0.303, 10.402], [5.762, 9.239, 5.514], [9.645, 8.804, 9.081], [10.038, 8.551, 13.676], [7.125, 3.576, 18.293], [7.425, 8.256, 16.72], [3.839, 9.47, 22.458], [0.338, 5.589, 23.938], [2.086, 1.634, 23.562], [3.913, 8.454, 18.551], [7.335, 4.226, 22.468], [5.61, 5.91, 19.923], [2.088, 6.886, 23.566], [9.078, 5.636, 21.987], [7.34, 8.034, 23.993], [9.075, 0.386, 21.975], [0.337, 8.032, 23.989], [3.761, 9.759, 20.295], [0.337, 4.223, 22.464], [7.389, 9.857, 20.371], [8.405, 10.384, 18.123], [7.405, 1.914, 19.693], [5.59, 8.356, 22.178], [2.102, 4.521, 18.548], [2.086, 5.635, 21.983], [9.19, 4.398, 18.353], [0.493, 8.398, 18.566], [7.335, 2.781, 23.991], [7.337, 9.472, 22.459], [9.084, 3.11, 22.175], [9.113, 5.935, 19.901], [9.086, 8.356, 22.174], [0.336, 9.471, 22.46], [7.332, 0.339, 23.933], [0.265, 1.822, 20.098], [7.309, 8.525, 18.69], [0.246, 9.764, 20.138], [9.083, 1.635, 23.561], [5.585, 3.109, 22.177], [2.132, 0.638, 19.876], [5.588, 5.638, 21.985], [5.57, 9.785, 18.474], [3.847, 4.516, 20.382], [0.47, 3.284, 18.629], [3.906, 1.8, 20.043], [3.839, 0.336, 23.932], [2.089, 3.106, 22.172], [0.337, 2.779, 23.984], [9.069, 0.706, 19.919], [5.584, 0.386, 21.973], [3.838, 8.031, 23.989], [7.312, 4.54, 20.198], [2.087, 8.356, 22.174], [7.34, 7.057, 20.185], [5.589, 6.885, 23.571], [7.298, 5.224, 16.845], [3.744, 3.315, 18.649], [5.585, 1.632, 23.561], [3.373, 3.387, 16.426], [2.153, 9.83, 18.298], [0.329, 0.339, 23.931], [5.653, 0.72, 19.815], [0.301, 4.493, 20.343], [2.139, 5.954, 19.929], [2.155, 7.294, 18.292], [4.389, 8.105, 16.431], [9.15, 7.519, 18.536], [7.334, 5.589, 23.949], [9.086, 6.886, 23.57], [3.834, 2.778, 23.991], [3.837, 4.223, 22.465], [2.084, 0.384, 21.979], [2.236, 9.584, 14.865], [3.837, 5.588, 23.94], [0.404, 6.987, 20.159], [8.976, 8.645, 15.323], [9.686, 6.769, 15.782], [7.873, 2.326, 16.871], [4.932, 2.0, 15.922], [2.092, 1.962, 18.282], [5.347, 4.604, 18.376], [0.637, 3.98, 16.577], [9.264, 4.968, 16.16], [10.211, 1.461, 17.526], [5.678, 7.216, 18.302], [1.438, 8.365, 13.523], [3.354, 0.521, 11.119], [3.526, 0.573, 16.434], [1.451, 0.357, 16.486], [0.159, 9.186, 16.708], [4.764, 8.919, 13.439], [8.88, 0.196, 15.505], [6.101, 6.81, 16.113], [5.334, 3.07, 14.341], [4.278, 9.642, 15.178], [5.428, 2.169, 17.933], [1.452, 1.912, 15.263], [3.896, 7.078, 20.085], [8.247, 3.374, 12.853]]}, "structure_after_r2SCAN": {"cell_angstrom": [10.5, 10.5, 29.0], "elements": "O O Si O O O O Si O O O Si O O O Si O Si Si O O O O O O O Si O Si Si O O O Si O O Si O Si O Si O O O O Si O O Si O Si O O O O Si O O Si O O Si Si O O Si Si O Si Si O O O Hf O Hf O Hf Hf Hf Hf Hf O O O O O Hf O O O O O O O Hf O Hf O Hf O Hf O O Hf O Hf O Hf O O O Hf O O O O Hf O O O O O Hf O Hf Hf O O O Hf O Hf O O O O Hf O Hf O O O O Zr O O Sn O O O Zr O O Sn O O Zr O O O Zr O Sn O O O Sn", "tags": "011101100111100111110100110110010101000001100110000011000111101100001101111222121222221211121211222122211122121111222122121211211211111122222121111111111111111111111111", "positions_angstrom": [[8.967, 6.445, 8.05], [1.649, 9.146, 11.817], [2.362, 5.35, 13.246], [5.032, 6.786, 9.585], [9.405, 0.626, 7.936], [5.372, 5.79, 14.798], [9.569, 4.899, 10.275], [9.169, 3.607, 6.181], [5.308, 5.463, 5.222], [6.991, 7.975, 14.509], [6.528, 4.433, 12.678], [5.258, 4.583, 13.711], [5.718, 0.525, 15.392], [7.286, 8.563, 7.813], [1.901, 3.538, 7.463], [2.011, 10.166, 10.66], [8.49, 0.308, 10.45], [2.021, 4.34, 8.855], [9.682, 10.427, 9.4], [2.666, 9.394, 9.399], [4.008, 9.13, 7.302], [3.601, 4.727, 9.038], [6.119, 5.39, 7.655], [0.86, 5.498, 8.723], [5.359, 9.268, 10.323], [7.96, 1.544, 12.801], [3.455, 10.267, 8.298], [10.01, 3.305, 12.166], [6.215, 8.498, 13.162], [6.698, 5.622, 6.103], [3.082, 10.198, 5.141], [1.412, 3.518, 10.144], [2.336, 0.606, 7.474], [8.674, 1.101, 17.058], [7.866, 4.524, 5.756], [1.829, 4.45, 14.485], [9.377, 0.523, 6.309], [7.292, 7.122, 5.747], [1.704, 3.716, 5.86], [3.676, 7.601, 5.007], [1.979, 0.696, 5.879], [0.614, 0.331, 10.093], [8.732, 4.175, 14.638], [3.804, 6.419, 7.187], [4.608, 0.813, 8.821], [1.769, 3.542, 15.793], [7.186, 9.618, 12.487], [8.884, 2.026, 5.857], [8.414, 7.812, 8.724], [9.402, 3.874, 7.766], [4.685, 5.792, 8.378], [0.396, 0.261, 5.732], [3.859, 4.832, 12.881], [2.388, 6.881, 13.768], [2.661, 4.949, 5.297], [9.754, 5.168, 8.671], [0.123, 4.007, 5.499], [1.273, 5.267, 12.032], [7.451, 0.507, 11.694], [5.937, 7.364, 12.036], [7.528, 7.541, 10.056], [7.172, 8.71, 6.18], [0.331, 4.245, 11.158], [6.038, 1.116, 11.115], [8.358, 9.813, 5.811], [4.127, 9.036, 5.686], [3.829, 6.07, 5.604], [2.122, 2.226, 5.303], [5.966, 7.756, 10.462], [4.84, 0.324, 10.399], [5.762, 9.239, 5.514], [9.634, 8.813, 9.096], [9.986, 8.675, 13.824], [7.02, 3.733, 18.472], [7.333, 8.402, 16.872], [3.718, 9.668, 22.646], [0.216, 5.786, 24.126], [1.965, 1.831, 23.75], [3.804, 8.615, 18.711], [7.213, 4.424, 22.656], [5.494, 6.082, 20.101], [1.966, 7.083, 23.754], [8.956, 5.834, 22.175], [7.218, 8.232, 24.181], [8.953, 0.583, 22.163], [0.215, 8.229, 24.177], [3.647, 9.937, 20.469], [0.215, 4.42, 22.652], [7.27, 10.022, 20.553], [8.3, 10.53, 18.311], [7.292, 2.073, 19.873], [5.468, 8.553, 22.366], [1.985, 4.688, 18.727], [1.964, 5.833, 22.171], [9.078, 4.546, 18.52], [0.38, 8.562, 18.746], [7.213, 2.979, 24.179], [7.215, 9.67, 22.647], [8.962, 3.307, 22.363], [9.0, 6.105, 20.079], [8.964, 8.553, 22.362], [0.214, 9.669, 22.648], [7.21, 0.537, 24.121], [0.136, 2.004, 20.28], [7.196, 8.68, 18.846], [0.129, 9.938, 20.329], [8.961, 1.833, 23.749], [5.464, 3.307, 22.365], [2.014, 0.81, 20.052], [5.467, 5.836, 22.173], [5.457, 9.947, 18.652], [3.722, 4.698, 20.564], [0.359, 3.446, 18.801], [3.802, 1.975, 20.223], [3.717, 0.534, 24.12], [1.967, 3.304, 22.36], [0.216, 2.977, 24.172], [8.955, 0.87, 20.106], [5.462, 0.584, 22.161], [3.716, 8.228, 24.177], [7.206, 4.711, 20.38], [1.966, 8.554, 22.362], [7.223, 7.228, 20.361], [5.467, 7.083, 23.759], [7.184, 5.349, 17.003], [3.629, 3.479, 18.823], [5.463, 1.83, 23.75], [3.244, 3.508, 16.602], [2.022, 9.994, 18.48], [0.207, 0.536, 24.119], [5.539, 0.878, 19.994], [0.182, 4.676, 20.52], [2.028, 6.124, 20.108], [2.042, 7.459, 18.482], [4.301, 8.249, 16.58], [9.037, 7.671, 18.717], [7.212, 5.787, 24.137], [8.964, 7.084, 23.758], [3.712, 2.976, 24.179], [3.716, 4.42, 22.653], [1.962, 0.581, 22.167], [2.168, 9.711, 14.951], [3.715, 5.786, 24.128], [0.294, 7.166, 20.342], [8.892, 8.76, 15.456], [9.523, 6.856, 15.93], [7.789, 2.462, 17.066], [4.809, 2.108, 16.106], [1.985, 2.126, 18.476], [5.243, 4.75, 18.575], [0.527, 4.098, 16.734], [9.139, 5.042, 16.286], [10.13, 1.574, 17.701], [5.565, 7.371, 18.468], [1.374, 8.506, 13.59], [3.353, 0.555, 11.115], [3.417, 0.664, 16.59], [1.351, 0.463, 16.618], [0.077, 9.28, 16.86], [4.728, 9.024, 13.555], [8.798, 0.311, 15.69], [6.016, 6.957, 16.246], [5.226, 3.185, 14.545], [4.202, 9.754, 15.287], [5.313, 2.313, 18.096], [1.348, 2.031, 15.427], [3.792, 7.261, 20.261], [8.207, 3.441, 12.941]]}, "run_times": ["melt and quench of 2 cells with the learned potential PET-MAD, 64 runs (168 atoms): 2,034 to 7,077 s each on 4 vCPUs (AMD EPYC, Intel Xeon).", "r²SCAN relaxation, 127 runs (168 atoms): 129 to 1,223 s each on 16 vCPUs (AMD EPYC, Intel Xeon).", "HSE06 single point, 4 runs (168 atoms): 592 to 696 s each on 16 vCPUs (AMD EPYC, Intel Xeon)."]}